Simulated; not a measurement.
{"formula": "AgGa5Se4S4", "space_group": "P-42m", "property": "Pockels effect", "method": {"name": "r²SCAN perturbation theory for χ⁽²⁾, the Raman tensors, the Born charges and the vibrations at Γ, in a clamped cell at 0 K and at low optical frequency", "program": "The DFT code, with our own scripts for combining those by Veithen, Gonze and Ghosez's formula", "known_error": "In our tests on three crystals whose gaps in r²SCAN are under 1.5 eV, CdSe's r was 0.9 times the measured one, GaAs's 1.4 times, and CuCl's had the wrong sign."}, "notes": ["r is in Voigt's notation, with x, y and z along a, b and c. Symmetry gives the entries that aren't listed, and all change sign in the inverted crystal.", "Each largest value is over all polarisations of the light and directions of the field. The field's sense, which isn't given, is the one that makes r positive, and its parts' signs follow that.", "A field E changes the refractive index n by −n³rE/2.", "The remaining notes are on the crystal's structure and ground state.", "r²SCAN puts Cu's and Ag's filled d levels too high, so such a compound's gap is typically 0.6 to 1.1 eV too narrow, and can close."], "structure": {"cell": {"a": 5.365, "c": 11.431}, "sites": [["Ag", "1a", 0, 0, 0], ["Ga", "1b", 0.5, 0.5, 0.5], ["Ga", "4m", 0, 0.5, 0.2694], ["Se", "4n", 0.2672, 0.2672, 0.146], ["S", "4n", 0.243, 0.243, 0.606]], "relaxed_in": "r²SCAN", "starting_structure": "a calculated one, made by putting other elements into a structure from the Materials Project or the Crystallography Open Database and relaxing it with the learned potential PET-OMat"}, "values": {"largest_r_pm_per_V": 3.18, "largest_n3r_pm_per_V": 50.1, "largest_n3r_over_the_permittivity_along_the_field_pm_per_V": 5.4, "of_the_largest_r": {"light_polarised": "at θ = 58° from z and φ = 45° from x", "field": "at θ = 49° from z and φ = 45° from x", "electrons_part_pm_per_V": 2.56, "ions_part_pm_per_V": 0.62, "clamped_permittivity_along_the_field": 9.46, "vibrations_that_give_most": [{"frequency_cm-1": 262, "part_pm_per_V": -0.43, "kinetic_energy": "40% on Ga, 35% on S and 25% on Se"}, {"frequency_cm-1": 149, "part_pm_per_V": 0.39, "kinetic_energy": "62% on Se, 22% on Ag and 15% on Ga"}, {"frequency_cm-1": 71, "part_pm_per_V": 0.31, "kinetic_energy": "58% on Ag and 36% on Se"}]}, "of_the_largest_n3r_over_the_permittivity": {"light_polarised": "at θ = 67° from z and φ = 45° from x", "field": "at θ = 30° from z and φ = 45° from x", "refractive_index": 2.508, "r_pm_per_V": 3.11, "electrons_part_pm_per_V": 2.44, "ions_part_pm_per_V": 0.67, "clamped_permittivity_along_the_field": 9.08, "vibrations_that_give_most": [{"frequency_cm-1": 71, "part_pm_per_V": 0.48, "kinetic_energy": "58% on Ag and 36% on Se"}, {"frequency_cm-1": 262, "part_pm_per_V": -0.23, "kinetic_energy": "40% on Ga, 35% on S and 25% on Se"}]}, "r_pm_per_V": {"r63": -2.93, "r41": -2.65}, "electrons_parts_pm_per_V": {"r63": -2.22, "r41": -2.24}, "ions_parts_pm_per_V": {"r63": -0.71, "r41": -0.41}, "refractive_indices_for_light_polarised": {"across c": 2.51, "along c": 2.498}}, "ground_state": {"method": "r²SCAN", "program": "dft", "energy_above_hull_meV_per_atom": 13, "magnetic_order": "none"}, "notes_on_the_results": {"notes": ["The electrons' response keeps r²SCAN's own gap, which is about 1.0 eV on its k-mesh, though a mesh can miss the band edges. The cell is clamped, as above its acoustic resonances, so the part that a piezoelectric strain adds is left out.", "The product n³r is largest for about the same light and field as r."]}, "run_times": {"this_property": ["r²SCAN DFPT Raman tensors and χ⁽²⁾ with their ground state (14 atoms, 50 k-points, 256-point k-mesh for the density and further k-points of its own for the field's response): 10 min on 16 vCPUs (AMD EPYC).", "r²SCAN DFPT Γ-point phonons, permittivity and Born charges with their ground state (14 atoms, 64 k-points, further k-points of its own for the field's response): 54 s on 16 vCPUs (AMD EPYC).", "Together these used 3.0 vCPU-hours."]}}